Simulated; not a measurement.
{"material": "Ni₃B on CdZnTe₂(110)", "family": "metallic compounds on III–V and II–VI semiconductors", "design": {"semiconductor": "CdZnTe2", "face": "(110)", "contact": "Ni3B"}, "name": "Ni₃B on CdZnTe₂(110)", "semiconductor": "CdZnTe2", "semiconductor_face": "(110)", "contact": "Ni3B", "contact_structure": "relaxed from COD 8102955", "contact_space_group": "Pnma", "spin": "none, so any magnetic order is left out", "terminating_element": null, "segregated_element": null, "method": "Periodic cells of alternating semiconductor and contact, each with two interfaces and its own orientation of the contact, which takes the strain. The learned potential PET-MAD chose each cell's endings and arrangement. Our DFT code then relaxed all but the semiconductor's middle in r²SCAN (PAW, 480 eV). A barrier joins r²SCAN's Fermi level to the bulk's HSE06 band edges through the electrostatic potential in that middle, with spin–orbit coupling in the valence edge. It and the interface energy are means of the cell's two interfaces. The interface energy is against the bulk semiconductor and the strained contact, whose strain energy is the learned potential's, at the chemical potentials given, which are in the middle of any range that is left free, and against the pure element for any added atoms. That with no reservoir has each cell at the potentials that favour it least, of those that the two crystals allow with the difference between the two mixed elements held as given. A relaxation has settled once its forces are under 0.12 eV/Å and the next step promises under 0.03 eV, or once they are under 0.35 eV/Å and two steps have gained under 0.03 eV.", "check_against_measurements": {"summary": "This method failed its comparison with measurements on such contacts. Against 47 published barriers of cleanly laid contacts on III–V crystals, nearly all pure metals and two on an antimony-covered face, it was 0.30 eV off (root mean square), and 0.19 eV too low on average. The difference between two contacts on one crystal was 0.22 eV off, which is worse than the 0.17 eV of predicting none, though the difference between two semiconductors under one metal did beat that. These compounds, the ordered alloys and interface energies are unchecked. So these values are this method's, and aren't known to be a real contact's.", "properties": {}}, "notes": ["every interface is clean and at 0 K; the search lets the outer 3 to 4 Å of each crystal mix, which for a reactive metal can take up most or all of the contact, as that may be only 11 Å thick", "the search is short and can miss the lowest arrangement, and the barriers have no image lowering or band bending", "the k-mesh is shifted to leave out the zone's centre, so states at a band's very edge aren't sampled; a negative barrier means that the Fermi level lies in the band, and its size is rough", "VASP supplied the band edges' small steps from the k-mesh to the true extrema, and the spin–orbit shift", "the two mixed elements' chemical potentials differ as the energies of formation of CdTe and ZnTe do, or as nearly as the contact allows", "CdZnTe₂ is an ordered crystal, which stands for the alloy with equal parts", "a parent compound's calculated gap is 0.2 to 0.4 eV too narrow, so this crystal's is probably narrower than the real alloy's", "the comparison with measurements above has no II–VI crystal; in a separate one, electron barriers on ZnS, ZnTe and CdTe were nearly 0.4 eV too low"], "caution": "Some of these results are doubtful; see the notes after them.", "electron_barrier_eV": 0.39, "hole_barrier_eV": 1.08, "hse06_band_gap_eV": 1.48, "interface_energy_J_per_m2": 1.48, "interface_energy_with_no_reservoir_J_per_m2": 1.56, "values_are": "means over the cells", "cells_without_a_result": 0, "barrier_standard_error_eV": 0.12, "barrier_standard_error_is": "from the difference between a cell's two interfaces", "chemical_potentials_against_the_elements_eV": {"Cd": -0.56, "Zn": -0.56, "Te": -0.56, "Ni": -0.16, "B": -0.48}, "cells": [{"contact_face": "(100)", "contact_strains_percent": [2.9, -2.8], "area_angstrom2": 57.0, "formula": "B22Cd12Ni70Te25Zn12", "electron_barrier_eV": 0.33, "hole_barrier_eV": 1.14, "interface_energy_J_per_m2": 1.42, "rough_electron_barriers_at_the_semiconductors_upper_and_lower_faces_from_the_field_in_its_middle_eV": [0.69, -0.02], "k_mesh": [4, 4, 1], "largest_force_eV_per_angstrom": 0.045, "relaxation_settled": true, "thickest_mixed_layer_angstrom": 0.8, "contact_atoms": 92, "contact_atoms_over_3.6_angstrom_from_the_semiconductors": 55, "structure_from_the_learned_potential": {"lattice_angstrom": [[4.468, 6.376, 0.0], [-4.468, 6.376, 0.0], [1.89, 3.263, 41.475]], "species": ["Ni", "Ni", "Ni", "Ni", "B", "B", "Ni", "Ni", "Ni", "Ni", "Ni", "Ni", "Ni", "Ni", "B", "B", "Ni", "Ni", "Zn", "Zn", "Ni", "Ni", "Ni", "Ni", "Te", "Te", "Te", "Te", "Cd", "Cd", "Zn", "Te", "Zn", "Te", "Te", "Cd", "Te", "Cd", "Zn", "Te", "Zn", "Te", "Te", "Cd", "Te", "Cd", "Zn", "Te", "Zn", "Te", "Te", "Cd", "Te", "Cd", "Zn", "Te", "Zn", "Te", "Te", "Cd", "Te", "Cd", "Zn", "Zn", "Te", "Te", "Te", "Te", "Cd", "Cd", "Te", "Ni", "Ni", "Ni", "Ni", "B", "Ni", "Ni", "Ni", "Ni", "B", "B", "B", "Ni", "Ni", "Ni", "Ni", "Ni", "Ni", "Ni", "Ni", "B", "B", "Ni", "Ni", "Ni", "Ni", "B", "B", "Ni", "Ni", "Ni", "Ni", "Ni", "Ni", "Ni", "Ni", "B", "B", "Ni", "Ni", "Ni", "Ni", "B", "B", "Ni", "Ni", "Ni", "Ni", "Ni", "Ni", "Ni", "Ni", "B", "B", "Ni", "Ni", "Ni", "Ni", "B", "B", "Ni", "Ni", "Ni", "Ni", "Ni", "Ni", "Ni", "Ni", "B", "B"], "cartesian_positions_angstrom": [[0.534, 7.887, -16.102], [0.534, 1.511, -16.102], [1.691, 4.696, -15.807], [-2.776, 4.696, -15.806], [-1.357, 7.9, -15.337], [3.111, 7.901, -15.337], [-0.402, 9.875, -15.09], [-0.403, 3.499, -15.091], [-0.394, 5.922, -15.033], [4.074, 5.922, -15.032], [1.796, 2.745, -14.316], [1.83, 6.626, -14.323], [1.796, 9.121, -14.316], [-2.638, 6.626, -14.323], [0.823, 4.683, -13.98], [0.823, 11.06, -13.98], [-0.469, 1.586, -13.544], [-0.47, 7.962, -13.544], [-1.569, 4.623, -13.184], [2.898, 4.623, -13.184], [-4.107, 5.922, -12.472], [0.36, 5.922, -12.472], [0.607, 3.564, -12.319], [0.606, 9.94, -12.319], [1.92, 7.832, -12.087], [-2.548, 7.832, -12.087], [-0.131, 11.414, -10.149], [-0.131, 5.037, -10.149], [2.115, 9.736, -9.869], [2.115, 3.36, -9.869], [-4.436, 6.406, -7.76], [-2.216, 7.843, -7.828], [0.032, 6.406, -7.76], [2.252, 7.843, -7.828], [0.0, 11.288, -5.585], [2.234, 3.188, -5.585], [0.0, 4.912, -5.585], [2.234, 9.564, -5.585], [-4.468, 6.376, -3.351], [-2.234, 7.841, -3.351], [0.0, 6.376, -3.351], [2.234, 7.841, -3.351], [0.0, 11.288, -1.117], [2.234, 3.188, -1.117], [0.0, 4.912, -1.117], [2.234, 9.564, -1.117], [-4.468, 6.376, 1.117], [-2.234, 7.841, 1.117], [0.0, 6.376, 1.117], [2.234, 7.841, 1.117], [0.0, 11.288, 3.351], [2.234, 3.188, 3.351], [0.0, 4.912, 3.351], [2.234, 9.564, 3.351], [-4.468, 6.376, 5.585], [-2.234, 7.841, 5.585], [0.0, 6.376, 5.585], [2.234, 7.841, 5.585], [-0.004, 11.234, 7.772], [2.226, 3.135, 7.874], [0.007, 4.881, 7.78], [2.248, 9.522, 7.852], [0.027, 6.48, 9.866], [-0.026, 0.033, 9.885], [-2.254, 7.814, 10.159], [2.253, 7.883, 10.145], [0.014, 11.026, 12.075], [-0.025, 4.797, 12.065], [-2.227, 9.176, 12.69], [-2.186, 3.158, 12.774], [2.332, 6.811, 13.706], [0.224, 12.406, 14.189], [0.144, 3.481, 14.241], [0.036, 5.994, 14.279], [-0.043, 9.766, 14.368], [0.907, 1.598, 14.628], [-1.601, 7.674, 14.75], [-2.074, 4.804, 15.025], [2.384, 4.706, 15.058], [-0.869, 1.621, 15.423], [0.524, 11.146, 15.763], [0.514, 4.735, 15.778], [-0.04, 8.071, 15.799], [1.474, 6.784, 16.113], [1.37, 2.781, 16.189], [1.514, 9.225, 16.162], [-3.164, 6.711, 16.225], [-0.796, 6.089, 16.669], [-0.785, 9.852, 16.735], [3.641, 5.906, 16.873], [-0.789, 3.641, 16.869], [-1.67, 7.955, 16.998], [2.705, 7.964, 17.215], [-3.151, 4.744, 17.642], [1.313, 4.822, 17.623], [0.093, 1.585, 17.962], [0.196, 7.953, 17.922], [3.212, 4.713, 18.38], [-1.241, 4.858, 18.362], [-2.185, 9.169, 18.616], [2.296, 9.176, 18.748], [-2.17, 6.764, 18.606], [2.297, 6.757, 18.754], [0.05, 9.926, 19.43], [0.062, 3.59, 19.4], [0.067, 12.338, 19.408], [0.056, 5.999, 19.435], [1.037, 1.583, 19.73], [0.98, 7.965, 19.774], [-2.05, 4.8, 20.198], [2.414, 4.759, 20.207], [-0.86, 1.588, 20.504], [-0.947, 7.962, 20.465], [0.531, 11.146, 20.966], [0.526, 4.779, 20.966], [1.448, 2.797, 21.276], [1.469, 9.178, 21.29], [-3.02, 6.754, 21.284], [1.466, 6.756, 21.296], [-0.779, 9.938, 21.993], [-0.777, 3.575, 21.992], [3.691, 5.976, 21.997], [-0.78, 5.99, 21.999], [-1.714, 7.965, 22.312], [2.769, 7.965, 22.32], [-3.138, 4.776, 22.798], [1.33, 4.774, 22.797], [0.187, 1.592, 23.063], [0.18, 7.968, 23.063], [3.229, 4.768, 23.541], [-1.239, 4.772, 23.541], [-2.162, 9.173, 23.864], [2.304, 9.174, 23.862], [-2.177, 6.758, 23.862], [2.29, 6.757, 23.859], [0.067, 9.944, 24.6], [0.067, 3.568, 24.6], [0.048, 12.357, 24.581], [0.05, 5.981, 24.58], [0.989, 1.609, 24.881], [0.988, 7.985, 24.878]]}, "structure_relaxed_in_r2scan": {"lattice_angstrom": [[4.468, 6.376, 0.0], [-4.468, 6.376, 0.0], [1.875, 3.277, 41.411]], "species": ["Ni", "Ni", "Ni", "Ni", "B", "B", "Ni", "Ni", "Ni", "Ni", "Ni", "Ni", "Ni", "Ni", "B", "B", "Ni", "Ni", "Zn", "Zn", "Ni", "Ni", "Ni", "Ni", "Te", "Te", "Te", "Te", "Cd", "Cd", "Zn", "Te", "Zn", "Te", "Te", "Cd", "Te", "Cd", "Zn", "Te", "Zn", "Te", "Te", "Cd", "Te", "Cd", "Zn", "Te", "Zn", "Te", "Te", "Cd", "Te", "Cd", "Zn", "Te", "Zn", "Te", "Te", "Cd", "Te", "Cd", "Zn", "Zn", "Te", "Te", "Te", "Te", "Cd", "Cd", "Te", "Ni", "Ni", "Ni", "Ni", "B", "Ni", "Ni", "Ni", "Ni", "B", "B", "B", "Ni", "Ni", "Ni", "Ni", "Ni", "Ni", "Ni", "Ni", "B", "B", "Ni", "Ni", "Ni", "Ni", "B", "B", "Ni", "Ni", "Ni", "Ni", "Ni", "Ni", "Ni", "Ni", "B", "B", "Ni", "Ni", "Ni", "Ni", "B", "B", "Ni", "Ni", "Ni", "Ni", "Ni", "Ni", "Ni", "Ni", "B", "B", "Ni", "Ni", "Ni", "Ni", "B", "B", "Ni", "Ni", "Ni", "Ni", "Ni", "Ni", "Ni", "Ni", "B", "B"], "cartesian_positions_angstrom": [[0.534, 7.876, -16.071], [0.535, 1.497, -16.072], [1.705, 4.686, -15.792], [-2.763, 4.686, -15.791], [-1.347, 7.883, -15.304], [3.121, 7.883, -15.304], [-0.381, 9.871, -15.058], [-0.379, 3.493, -15.061], [-0.377, 5.909, -15.009], [4.09, 5.909, -15.008], [1.823, 2.73, -14.31], [1.85, 6.608, -14.305], [1.823, 9.107, -14.311], [-2.617, 6.607, -14.304], [0.855, 4.678, -13.965], [0.856, 11.055, -13.965], [-0.454, 1.582, -13.518], [-0.454, 7.956, -13.519], [-1.559, 4.608, -13.162], [2.906, 4.61, -13.16], [-4.106, 5.913, -12.455], [0.364, 5.912, -12.454], [0.612, 3.558, -12.323], [0.611, 9.935, -12.325], [1.926, 7.82, -12.076], [-2.54, 7.82, -12.075], [-0.172, 11.423, -10.145], [-0.172, 5.046, -10.144], [2.068, 9.762, -9.9], [2.069, 3.385, -9.899], [-4.439, 6.41, -7.793], [-2.225, 7.865, -7.833], [0.029, 6.409, -7.793], [2.242, 7.865, -7.833], [0.0, 11.288, -5.585], [2.234, 3.188, -5.585], [0.0, 4.912, -5.585], [2.234, 9.564, -5.585], [-4.468, 6.376, -3.351], [-2.234, 7.841, -3.351], [0.0, 6.376, -3.351], [2.234, 7.841, -3.351], [0.0, 11.288, -1.117], [2.234, 3.188, -1.117], [0.0, 4.912, -1.117], [2.234, 9.564, -1.117], [-4.468, 6.376, 1.117], [-2.234, 7.841, 1.117], [0.0, 6.376, 1.117], [2.234, 7.841, 1.117], [0.0, 11.288, 3.351], [2.234, 3.188, 3.351], [0.0, 4.912, 3.351], [2.234, 9.564, 3.351], [-4.468, 6.376, 5.585], [-2.234, 7.841, 5.585], [0.0, 6.376, 5.585], [2.234, 7.841, 5.585], [0.002, 11.24, 7.763], [2.23, 3.133, 7.899], [0.009, 4.885, 7.766], [2.248, 9.518, 7.875], [0.05, 6.479, 9.878], [-0.03, 0.047, 9.897], [-2.235, 7.806, 10.146], [2.261, 7.903, 10.162], [0.016, 11.048, 12.078], [0.029, 4.751, 12.034], [-2.212, 9.161, 12.724], [-2.191, 3.233, 12.87], [2.315, 6.838, 13.706], [0.229, 12.417, 14.217], [0.13, 3.478, 14.258], [0.03, 5.972, 14.262], [-0.076, 9.733, 14.391], [0.931, 1.591, 14.659], [-1.602, 7.603, 14.74], [-2.08, 4.83, 15.088], [2.41, 4.734, 15.096], [-0.86, 1.609, 15.418], [0.504, 11.142, 15.773], [0.52, 4.742, 15.777], [-0.074, 8.09, 15.829], [1.468, 6.788, 16.105], [1.394, 2.786, 16.187], [1.51, 9.219, 16.157], [-3.159, 6.717, 16.268], [-0.777, 6.089, 16.697], [-0.771, 9.871, 16.788], [3.626, 5.914, 16.87], [-0.784, 3.638, 16.863], [-1.664, 7.961, 17.008], [2.705, 7.974, 17.207], [-3.166, 4.738, 17.649], [1.308, 4.822, 17.634], [0.098, 1.594, 17.949], [0.194, 7.958, 17.933], [3.199, 4.731, 18.395], [-1.252, 4.838, 18.364], [-2.2, 9.162, 18.63], [2.283, 9.182, 18.732], [-2.177, 6.763, 18.615], [2.285, 6.761, 18.739], [0.04, 9.934, 19.437], [0.054, 3.596, 19.407], [0.061, 12.346, 19.407], [0.048, 6.0, 19.423], [1.021, 1.587, 19.726], [0.988, 7.974, 19.779], [-2.05, 4.803, 20.201], [2.408, 4.759, 20.212], [-0.878, 1.592, 20.476], [-0.95, 7.964, 20.44], [0.533, 11.154, 20.961], [0.525, 4.786, 20.961], [1.45, 2.799, 21.268], [1.473, 9.182, 21.283], [-3.02, 6.757, 21.27], [1.468, 6.759, 21.28], [-0.775, 9.941, 21.972], [-0.773, 3.578, 21.975], [3.691, 5.979, 21.978], [-0.781, 5.992, 21.978], [-1.71, 7.966, 22.288], [2.769, 7.966, 22.299], [-3.147, 4.78, 22.794], [1.319, 4.779, 22.792], [0.187, 1.592, 23.033], [0.183, 7.969, 23.034], [3.227, 4.772, 23.517], [-1.241, 4.779, 23.519], [-2.17, 9.178, 23.832], [2.299, 9.178, 23.836], [-2.178, 6.764, 23.838], [2.29, 6.76, 23.837], [0.059, 9.948, 24.572], [0.058, 3.572, 24.572], [0.045, 12.357, 24.56], [0.045, 5.981, 24.56], [0.987, 1.613, 24.846], [0.986, 7.988, 24.846]]}}, {"contact_face": "(101)", "contact_strains_percent": [-0.4, -2.8], "area_angstrom2": 85.5, "formula": "B32Cd18Ni97Te37Zn18", "electron_barrier_eV": 0.48, "hole_barrier_eV": 1.0, "interface_energy_J_per_m2": 1.52, "k_mesh": [4, 2, 1], "largest_force_eV_per_angstrom": 0.052, "relaxation_settled": true, "thickest_mixed_layer_angstrom": 0.0, "contact_atoms": 129, "contact_atoms_over_3.6_angstrom_from_the_semiconductors": 88, "structure_from_the_learned_potential": {"lattice_angstrom": [[0.0, 6.376, 0.0], [-13.403, 0.0, 0.0], [2.051, 1.312, 40.79]], "species": ["Ni", "Ni", "Ni", "Ni", "Ni", "Ni", "Ni", "Ni", "B", "B", "Ni", "B", "B", "Ni", "Ni", "Ni", "Ni", "Ni", "Ni", "Ni", "B", "B", "B", "B", "Ni", "Ni", "Ni", "Ni", "Ni", "Ni", "Ni", "Ni", "Ni", "Zn", "Zn", "Te", "Te", "Zn", "Te", "Te", "Cd", "Te", "Cd", "Te", "Cd", "Zn", "Te", "Zn", "Te", "Zn", "Te", "Te", "Cd", "Te", "Cd", "Te", "Cd", "Zn", "Te", "Zn", "Te", "Zn", "Te", "Te", "Cd", "Te", "Cd", "Te", "Cd", "Zn", "Te", "Zn", "Te", "Zn", "Te", "Te", "Cd", "Te", "Cd", "Te", "Cd", "Zn", "Te", "Zn", "Te", "Zn", "Te", "Te", "Cd", "Te", "Cd", "Te", "Cd", "Zn", "Te", "Zn", "Zn", "Te", "Te", "Te", "Te", "Cd", "Cd", "Te", "Cd", "Te", "Ni", "Ni", "Ni", "Ni", "Ni", "Ni", "Ni", "Ni", "B", "B", "B", "B", "Ni", "Ni", "Ni", "Ni", "Ni", "Ni", "Ni", "Ni", "B", "B", "B", "B", "Ni", "Ni", "Ni", "Ni", "Ni", "Ni", "Ni", "Ni", "Ni", "Ni", "Ni", "Ni", "Ni", "Ni", "Ni", "Ni", "B", "B", "B", "B", "Ni", "Ni", "Ni", "Ni", "Ni", "Ni", "Ni", "Ni", "B", "B", "B", "B", "Ni", "Ni", "Ni", "Ni", "Ni", "Ni", "Ni", "Ni", "Ni", "Ni", "Ni", "Ni", "Ni", "Ni", "Ni", "Ni", "B", "B", "B", "B", "Ni", "Ni", "Ni", "Ni", "Ni", "Ni", "Ni", "Ni", "B", "B", "B", "B", "Ni", "Ni", "Ni", "Ni", "Ni", "Ni", "Ni", "Ni"], "cartesian_positions_angstrom": [[-3.046, 3.933, -16.59], [-9.805, 3.939, -16.627], [-12.944, 0.759, -16.396], [-6.236, 0.782, -16.298], [-0.941, 5.132, -16.317], [-7.687, 2.741, -16.255], [-7.63, 5.168, -16.21], [-0.882, 2.74, -16.198], [-11.018, 0.724, -15.866], [-4.345, 0.752, -15.698], [-11.924, 5.147, -15.524], [-1.249, 0.78, -15.383], [-8.003, 0.755, -15.368], [-5.202, 2.825, -15.258], [-11.926, 2.711, -15.318], [-5.22, 5.212, -15.091], [-2.91, 1.987, -15.086], [-9.63, 5.874, -15.075], [-9.644, 1.939, -15.042], [-2.866, 5.894, -15.01], [-6.82, 3.973, -14.822], [-3.688, 3.981, -14.746], [-0.054, 3.925, -14.746], [-10.472, 4.005, -14.768], [-0.425, 5.824, -14.129], [-7.116, 2.035, -14.076], [-8.669, 3.877, -13.973], [-7.303, 5.904, -13.935], [-0.36, 1.909, -13.905], [-1.917, 3.891, -13.903], [-11.565, 0.602, -13.888], [-4.631, 0.938, -13.689], [-11.888, 4.254, -13.336], [-3.806, 5.197, -12.8], [-9.671, 5.709, -12.665], [-10.415, 2.355, -12.548], [-2.434, 1.816, -12.511], [-12.921, -0.04, -12.055], [-6.455, 0.93, -12.007], [-4.439, 4.848, -10.154], [-6.77, 3.205, -10.238], [-8.925, 5.058, -10.079], [-2.255, 3.161, -9.947], [-0.032, 4.938, -9.909], [-11.109, 3.363, -9.808], [-8.873, 0.035, -7.781], [-11.161, 1.44, -7.812], [-4.518, -0.024, -7.855], [-6.688, 1.534, -7.877], [-13.407, 0.036, -7.722], [-2.254, 1.412, -7.795], [-8.936, 4.912, -5.585], [-11.169, 3.188, -5.585], [-4.468, 4.912, -5.585], [-6.702, 3.188, -5.585], [-13.403, 4.912, -5.585], [-2.234, 3.188, -5.585], [-8.936, 0.0, -3.351], [-11.169, 1.464, -3.351], [-4.468, 0.0, -3.351], [-6.702, 1.464, -3.351], [-13.403, 0.0, -3.351], [-2.234, 1.464, -3.351], [-8.936, 4.912, -1.117], [-11.169, 3.188, -1.117], [-4.468, 4.912, -1.117], [-6.702, 3.188, -1.117], [-13.403, 4.912, -1.117], [-2.234, 3.188, -1.117], [-8.936, 0.0, 1.117], [-11.169, 1.464, 1.117], [-4.468, 0.0, 1.117], [-6.702, 1.464, 1.117], [-13.403, 0.0, 1.117], [-2.234, 1.464, 1.117], [-8.936, 4.912, 3.351], [-11.169, 3.188, 3.351], [-4.468, 4.912, 3.351], [-6.702, 3.188, 3.351], [-13.403, 4.912, 3.351], [-2.234, 3.188, 3.351], [-8.936, 0.0, 5.585], [-11.169, 1.464, 5.585], [-4.468, 0.0, 5.585], [-6.702, 1.464, 5.585], [-13.403, 0.0, 5.585], [-2.234, 1.464, 5.585], [-8.875, 4.91, 7.861], [-11.132, 3.225, 7.796], [-4.5, 4.937, 7.833], [-6.687, 3.158, 7.835], [-13.434, 4.84, 7.713], [-2.282, 3.17, 7.806], [-4.498, 0.23, 9.886], [-11.153, 1.264, 9.859], [-8.848, 0.018, 10.08], [-0.028, 6.228, 9.944], [-2.224, 1.513, 10.073], [-6.736, 1.634, 10.284], [-13.03, 4.365, 11.86], [-4.704, 5.241, 12.234], [-2.279, 3.509, 12.341], [-11.002, 2.277, 12.402], [-8.907, 5.468, 12.878], [-6.678, 2.733, 12.949], [-0.628, 0.872, 13.256], [-6.509, 5.236, 13.995], [-12.903, 5.278, 14.194], [-10.68, 4.093, 14.243], [-10.724, 0.162, 14.262], [-4.054, 3.941, 14.287], [-9.274, 2.081, 14.311], [-4.077, 0.081, 14.333], [-2.585, 2.006, 14.451], [-7.497, 2.023, 15.084], [-11.089, 2.117, 15.099], [-0.748, 2.21, 15.171], [-4.436, 2.04, 15.176], [-8.3, 4.029, 15.31], [-8.291, 0.099, 15.29], [-1.558, 4.022, 15.371], [-1.591, 0.041, 15.457], [-12.666, 0.934, 15.541], [-6.001, 0.844, 15.542], [-6.015, 3.241, 15.546], [-12.609, 3.331, 15.621], [-3.22, 5.21, 15.665], [-9.946, 5.288, 15.72], [-6.854, 5.246, 16.011], [-0.158, 5.226, 16.103], [-3.577, 3.268, 16.54], [-10.278, 0.886, 16.539], [-10.279, 3.31, 16.541], [-3.588, 0.827, 16.563], [-4.974, 5.231, 16.625], [-11.677, 5.309, 16.662], [-8.154, 2.071, 16.891], [-1.472, 2.064, 16.959], [-9.004, 5.274, 17.466], [-2.344, 5.238, 17.511], [-12.147, 2.062, 17.717], [-5.436, 2.066, 17.684], [-6.848, 0.079, 17.701], [-0.179, 0.09, 17.733], [-6.857, 4.05, 17.704], [-0.163, 4.049, 17.759], [-10.194, 2.079, 18.191], [-3.505, 2.067, 18.229], [-7.188, 2.074, 18.648], [-0.5, 2.062, 18.694], [-11.046, 0.09, 18.743], [-4.356, 0.083, 18.736], [-11.062, 4.055, 18.729], [-4.345, 4.04, 18.734], [-8.785, 3.295, 18.951], [-2.091, 3.28, 19.015], [-8.774, 0.858, 18.949], [-2.101, 0.842, 19.006], [-12.652, 5.266, 19.068], [-5.948, 5.25, 19.056], [-9.594, 5.248, 19.411], [-2.932, 5.254, 19.493], [-12.968, 0.856, 19.985], [-6.266, 0.866, 19.953], [-12.968, 3.267, 19.99], [-6.262, 3.276, 19.96], [-7.694, 5.257, 20.028], [-1.003, 5.256, 20.038], [-10.809, 2.076, 20.161], [-4.104, 2.062, 20.231], [-11.787, 5.25, 20.891], [-5.051, 5.26, 20.885], [-1.482, 2.056, 21.078], [-8.161, 2.073, 21.04], [-9.629, 0.083, 21.048], [-2.894, 0.082, 21.163], [-9.62, 4.049, 21.083], [-2.895, 4.048, 21.155], [-12.986, 2.057, 21.651], [-6.238, 2.07, 21.629], [-9.938, 2.091, 21.97], [-3.213, 2.061, 22.07], [-0.388, 0.093, 22.141], [-7.05, 0.098, 22.096], [-0.412, 4.029, 22.113], [-7.054, 4.041, 22.111], [-11.544, 3.271, 22.335], [-4.804, 3.281, 22.379], [-11.516, 0.863, 22.314], [-4.809, 0.864, 22.392], [-1.987, 5.257, 22.474], [-8.648, 5.264, 22.351], [-12.395, 5.208, 22.88], [-5.65, 5.274, 22.883], [-2.311, 0.858, 23.433], [-8.996, 0.871, 23.238], [-2.301, 3.27, 23.409], [-9.002, 3.278, 23.316], [-10.429, 5.241, 23.272], [-3.729, 5.266, 23.449], [-0.128, 2.071, 23.623], [-6.85, 2.067, 23.61]]}, "structure_relaxed_in_r2scan": {"lattice_angstrom": [[0.0, 6.376, 0.0], [-13.403, 0.0, 0.0], [1.986, 1.317, 40.779]], "species": ["Ni", "Ni", "Ni", "Ni", "Ni", "Ni", "Ni", "Ni", "B", "B", "Ni", "B", "B", "Ni", "Ni", "Ni", "Ni", "Ni", "Ni", "Ni", "B", "B", "B", "B", "Ni", "Ni", "Ni", "Ni", "Ni", "Ni", "Ni", "Ni", "Ni", "Zn", "Zn", "Te", "Te", "Zn", "Te", "Te", "Cd", "Te", "Cd", "Te", "Cd", "Zn", "Te", "Zn", "Te", "Zn", "Te", "Te", "Cd", "Te", "Cd", "Te", "Cd", "Zn", "Te", "Zn", "Te", "Zn", "Te", "Te", "Cd", "Te", "Cd", "Te", "Cd", "Zn", "Te", "Zn", "Te", "Zn", "Te", "Te", "Cd", "Te", "Cd", "Te", "Cd", "Zn", "Te", "Zn", "Te", "Zn", "Te", "Te", "Cd", "Te", "Cd", "Te", "Cd", "Zn", "Te", "Zn", "Zn", "Te", "Te", "Te", "Te", "Cd", "Cd", "Te", "Cd", "Te", "Ni", "Ni", "Ni", "Ni", "Ni", "Ni", "Ni", "Ni", "B", "B", "B", "B", "Ni", "Ni", "Ni", "Ni", "Ni", "Ni", "Ni", "Ni", "B", "B", "B", "B", "Ni", "Ni", "Ni", "Ni", "Ni", "Ni", "Ni", "Ni", "Ni", "Ni", "Ni", "Ni", "Ni", "Ni", "Ni", "Ni", "B", "B", "B", "B", "Ni", "Ni", "Ni", "Ni", "Ni", "Ni", "Ni", "Ni", "B", "B", "B", "B", "Ni", "Ni", "Ni", "Ni", "Ni", "Ni", "Ni", "Ni", "Ni", "Ni", "Ni", "Ni", "Ni", "Ni", "Ni", "Ni", "B", "B", "B", "B", "Ni", "Ni", "Ni", "Ni", "Ni", "Ni", "Ni", "Ni", "B", "B", "B", "B", "Ni", "Ni", "Ni", "Ni", "Ni", "Ni", "Ni", "Ni"], "cartesian_positions_angstrom": [[-3.049, 3.935, -16.571], [-9.797, 3.94, -16.614], [-12.957, 0.752, -16.402], [-6.243, 0.786, -16.281], [-0.93, 5.113, -16.32], [-7.677, 2.746, -16.272], [-7.614, 5.164, -16.224], [-0.886, 2.738, -16.232], [-11.041, 0.724, -15.839], [-4.351, 0.745, -15.688], [-11.928, 5.15, -15.502], [-1.255, 0.771, -15.375], [-8.017, 0.738, -15.347], [-5.207, 2.815, -15.219], [-11.931, 2.688, -15.318], [-5.226, 5.214, -15.066], [-2.899, 1.981, -15.119], [-9.631, 5.879, -15.096], [-9.644, 1.939, -15.089], [-2.861, 5.892, -15.049], [-6.825, 3.972, -14.823], [-3.704, 3.978, -14.722], [-0.056, 3.919, -14.757], [-10.485, 3.994, -14.77], [-0.428, 5.818, -14.122], [-7.142, 2.033, -14.079], [-8.687, 3.866, -13.98], [-7.325, 5.887, -13.928], [-0.364, 1.923, -13.929], [-1.92, 3.893, -13.922], [-11.562, 0.613, -13.856], [-4.647, 0.934, -13.699], [-11.893, 4.189, -13.337], [-3.73, 5.238, -12.798], [-9.711, 5.69, -12.672], [-10.393, 2.34, -12.508], [-2.438, 1.8, -12.524], [-12.872, -0.14, -12.048], [-6.46, 0.932, -12.012], [-4.451, 4.866, -10.153], [-6.766, 3.213, -10.264], [-8.922, 5.061, -10.076], [-2.274, 3.17, -9.986], [-0.053, 4.951, -9.874], [-11.129, 3.391, -9.836], [-8.869, 0.04, -7.793], [-11.154, 1.46, -7.82], [-4.523, -0.025, -7.873], [-6.687, 1.542, -7.876], [-13.408, 0.064, -7.717], [-2.26, 1.435, -7.801], [-8.936, 4.912, -5.585], [-11.169, 3.188, -5.585], [-4.468, 4.912, -5.585], [-6.702, 3.188, -5.585], [-13.403, 4.912, -5.585], [-2.234, 3.188, -5.585], [-8.936, 0.0, -3.351], [-11.169, 1.464, -3.351], [-4.468, 0.0, -3.351], [-6.702, 1.464, -3.351], [-13.403, 0.0, -3.351], [-2.234, 1.464, -3.351], [-8.936, 4.912, -1.117], [-11.169, 3.188, -1.117], [-4.468, 4.912, -1.117], [-6.702, 3.188, -1.117], [-13.403, 4.912, -1.117], [-2.234, 3.188, -1.117], [-8.936, 0.0, 1.117], [-11.169, 1.464, 1.117], [-4.468, 0.0, 1.117], [-6.702, 1.464, 1.117], [-13.403, 0.0, 1.117], [-2.234, 1.464, 1.117], [-8.936, 4.912, 3.351], [-11.169, 3.188, 3.351], [-4.468, 4.912, 3.351], [-6.702, 3.188, 3.351], [-13.403, 4.912, 3.351], [-2.234, 3.188, 3.351], [-8.936, 0.0, 5.585], [-11.169, 1.464, 5.585], [-4.468, 0.0, 5.585], [-6.702, 1.464, 5.585], [-13.403, 0.0, 5.585], [-2.234, 1.464, 5.585], [-8.877, 4.914, 7.866], [-11.13, 3.221, 7.822], [-4.5, 4.934, 7.813], [-6.695, 3.155, 7.857], [-13.426, 4.845, 7.706], [-2.278, 3.18, 7.808], [-4.49, 0.222, 9.875], [-11.149, 1.264, 9.868], [-8.836, 0.02, 10.106], [-0.054, 6.26, 9.936], [-2.235, 1.53, 10.05], [-6.721, 1.636, 10.29], [-13.043, 4.396, 11.814], [-4.674, 5.262, 12.238], [-2.254, 3.512, 12.387], [-11.104, 2.21, 12.459], [-8.851, 5.48, 12.921], [-6.626, 2.758, 12.952], [-0.664, 0.848, 13.243], [-6.46, 5.231, 14.016], [-12.865, 5.27, 14.185], [-10.628, 4.069, 14.256], [-10.689, 0.152, 14.294], [-4.014, 3.954, 14.312], [-9.243, 2.062, 14.272], [-4.035, 0.089, 14.357], [-2.572, 2.01, 14.491], [-7.483, 2.028, 15.071], [-11.047, 2.108, 15.104], [-0.71, 2.218, 15.141], [-4.421, 2.049, 15.217], [-8.295, 4.022, 15.318], [-8.281, 0.108, 15.325], [-1.531, 4.024, 15.392], [-1.577, 0.041, 15.471], [-12.65, 0.916, 15.54], [-5.982, 0.84, 15.505], [-5.997, 3.242, 15.53], [-12.575, 3.32, 15.606], [-3.188, 5.21, 15.677], [-9.929, 5.275, 15.722], [-6.849, 5.239, 16.02], [-0.117, 5.238, 16.086], [-3.549, 3.269, 16.578], [-10.264, 0.887, 16.574], [-10.268, 3.295, 16.574], [-3.565, 0.83, 16.596], [-4.954, 5.233, 16.618], [-11.643, 5.305, 16.678], [-8.144, 2.075, 16.877], [-1.426, 2.054, 16.937], [-8.987, 5.264, 17.471], [-2.335, 5.239, 17.528], [-12.155, 2.058, 17.722], [-5.446, 2.066, 17.658], [-6.833, 0.083, 17.691], [-0.16, 0.082, 17.737], [-6.842, 4.054, 17.702], [-0.153, 4.048, 17.739], [-10.21, 2.077, 18.222], [-3.527, 2.065, 18.252], [-7.188, 2.072, 18.642], [-0.507, 2.057, 18.702], [-11.052, 0.086, 18.77], [-4.365, 0.083, 18.757], [-11.06, 4.055, 18.753], [-4.361, 4.04, 18.755], [-8.78, 3.291, 18.941], [-2.1, 3.278, 18.982], [-8.776, 0.856, 18.936], [-2.105, 0.841, 18.987], [-12.657, 5.255, 19.077], [-5.951, 5.254, 19.066], [-9.594, 5.252, 19.413], [-2.933, 5.252, 19.488], [-12.992, 0.854, 19.993], [-6.288, 0.866, 19.953], [-12.994, 3.271, 19.984], [-6.286, 3.274, 19.962], [-7.695, 5.256, 20.027], [-1.008, 5.253, 20.043], [-10.838, 2.073, 20.164], [-4.129, 2.062, 20.22], [-11.788, 5.25, 20.893], [-5.062, 5.263, 20.897], [-1.501, 2.06, 21.064], [-8.182, 2.066, 21.038], [-9.628, 0.083, 21.054], [-2.903, 0.084, 21.158], [-9.618, 4.046, 21.072], [-2.898, 4.047, 21.144], [-13.006, 2.06, 21.643], [-6.255, 2.07, 21.624], [-9.959, 2.083, 21.962], [-3.231, 2.063, 22.05], [-0.423, 0.091, 22.148], [-7.075, 0.097, 22.107], [-0.433, 4.03, 22.128], [-7.075, 4.04, 22.126], [-11.564, 3.27, 22.303], [-4.818, 3.282, 22.362], [-11.545, 0.86, 22.3], [-4.825, 0.865, 22.378], [-2.012, 5.253, 22.464], [-8.668, 5.26, 22.343], [-12.4, 5.22, 22.846], [-5.663, 5.278, 22.866], [-2.361, 0.863, 23.442], [-9.028, 0.879, 23.254], [-2.352, 3.272, 23.416], [-9.04, 3.27, 23.31], [-10.442, 5.236, 23.278], [-3.749, 5.268, 23.458], [-0.17, 2.066, 23.598], [-6.869, 2.065, 23.583]]}}, {"contact_face": "(100)", "contact_strains_percent": [3.8, -3.6], "area_angstrom2": 85.5, "formula": "B36Cd18Ni108Te41Zn23", "electron_barrier_eV": 0.37, "hole_barrier_eV": 1.1, "interface_energy_J_per_m2": 1.51, "k_mesh": [4, 2, 1], "largest_force_eV_per_angstrom": 0.032, "relaxation_settled": true, "thickest_mixed_layer_angstrom": 0.0, "contact_atoms": 144, "contact_atoms_over_3.6_angstrom_from_the_semiconductors": 97, "structure_from_the_learned_potential": {"lattice_angstrom": [[4.468, 6.376, 0.0], [-8.936, 6.376, 0.0], [-3.697, 0.845, 45.41]], "species": ["B", "B", "B", "Ni", "Ni", "Ni", "Ni", "Ni", "Ni", "Ni", "Ni", "Ni", "Ni", "Ni", "Ni", "B", "B", "B", "B", "B", "Ni", "Ni", "Ni", "Ni", "Ni", "B", "Ni", "Ni", "Ni", "Ni", "Ni", "Ni", "Ni", "Zn", "Zn", "Te", "Zn", "Te", "Te", "Zn", "Te", "Te", "Te", "Te", "Cd", "Cd", "Cd", "Zn", "Te", "Zn", "Te", "Zn", "Te", "Te", "Cd", "Te", "Cd", "Te", "Cd", "Zn", "Te", "Zn", "Te", "Zn", "Te", "Te", "Cd", "Te", "Cd", "Te", "Cd", "Zn", "Te", "Zn", "Te", "Zn", "Te", "Te", "Cd", "Te", "Cd", "Te", "Cd", "Zn", "Te", "Zn", "Te", "Zn", "Te", "Te", "Cd", "Te", "Cd", "Te", "Cd", "Zn", "Zn", "Te", "Te", "Zn", "Te", "Cd", "Cd", "Te", "Cd", "Te", "Te", "Te", "Zn", "Te", "Zn", "Te", "Te", "Zn", "Zn", "Ni", "Ni", "Ni", "Ni", "Ni", "Ni", "Ni", "Ni", "B", "Ni", "Ni", "Ni", "Ni", "B", "B", "B", "B", "B", "Ni", "Ni", "Ni", "Ni", "Ni", "Ni", "Ni", "Ni", "Ni", "Ni", "Ni", "Ni", "B", "B", "B", "Ni", "Ni", "Ni", "Ni", "Ni", "Ni", "B", "B", "B", "Ni", "Ni", "Ni", "Ni", "Ni", "Ni", "Ni", "Ni", "Ni", "Ni", "Ni", "Ni", "B", "B", "B", "Ni", "Ni", "Ni", "Ni", "Ni", "Ni", "B", "B", "B", "Ni", "Ni", "Ni", "Ni", "Ni", "Ni", "Ni", "Ni", "Ni", "Ni", "Ni", "Ni", "B", "B", "B", "Ni", "Ni", "Ni", "Ni", "Ni", "Ni", "B", "B", "B", "Ni", "Ni", "Ni", "Ni", "Ni", "Ni", "Ni", "Ni", "Ni", "Ni", "Ni", "Ni", "B", "B", "B", "Ni", "Ni", "Ni", "Ni", "Ni", "Ni"], "cartesian_positions_angstrom": [[3.197, 6.676, -17.13], [-4.215, 8.873, -17.016], [-2.719, 4.476, -17.02], [1.593, 5.146, -16.834], [-7.964, 6.495, -16.79], [-2.088, 8.668, -16.752], [-0.668, 4.257, -16.752], [-5.712, 7.425, -16.723], [0.248, 9.432, -16.664], [-4.37, 5.506, -16.396], [-2.057, 6.274, -16.315], [-5.819, 9.825, -16.215], [1.631, 7.466, -16.117], [-0.55, 1.904, -16.119], [-3.509, 10.533, -16.115], [-2.211, 2.962, -15.774], [-3.691, 7.326, -15.842], [-6.423, 5.661, -15.784], [-0.482, 7.746, -15.75], [0.929, 3.597, -15.636], [3.46, 5.928, -15.297], [0.026, 5.905, -15.062], [-7.279, 8.19, -15.046], [-1.242, 10.369, -14.908], [-2.925, 4.53, -14.847], [-4.798, 10.66, -14.621], [-4.4, 8.741, -14.549], [-2.018, 7.77, -14.464], [-5.195, 6.465, -14.409], [-0.694, 3.55, -14.312], [0.62, 8.706, -14.29], [-3.218, 11.93, -14.141], [2.211, 4.046, -14.046], [-0.131, 1.182, -13.682], [1.723, 6.416, -13.588], [-1.514, 5.729, -13.128], [-4.402, 4.634, -12.921], [-2.589, 9.624, -12.935], [-6.269, 8.089, -12.756], [-5.145, 11.616, -12.562], [-2.123, 2.26, -12.348], [-4.449, 5.017, -10.163], [0.121, 5.048, -10.056], [-4.573, 11.316, -9.978], [2.152, 3.159, -10.021], [-2.229, 9.758, -9.883], [-2.13, 3.476, -9.705], [-4.462, 6.398, -7.813], [-2.216, 7.832, -7.868], [-8.98, 6.429, -7.751], [-6.715, 7.805, -7.837], [0.028, 6.33, -7.803], [2.214, 7.859, -7.783], [-4.468, 4.912, -5.585], [-2.234, 9.564, -5.585], [-4.468, 11.288, -5.585], [2.234, 3.188, -5.585], [0.0, 4.912, -5.585], [-2.234, 3.188, -5.585], [-4.468, 6.376, -3.351], [-2.234, 7.841, -3.351], [-8.936, 6.376, -3.351], [-6.702, 7.841, -3.351], [0.0, 6.376, -3.351], [2.234, 7.841, -3.351], [-4.468, 4.912, -1.117], [-2.234, 9.564, -1.117], [-4.468, 11.288, -1.117], [2.234, 3.188, -1.117], [0.0, 4.912, -1.117], [-2.234, 3.188, -1.117], [-4.468, 6.376, 1.117], [-2.234, 7.841, 1.117], [-8.936, 6.376, 1.117], [-6.702, 7.841, 1.117], [0.0, 6.376, 1.117], [2.234, 7.841, 1.117], [-4.468, 4.912, 3.351], [-2.234, 9.564, 3.351], [-4.468, 11.288, 3.351], [2.234, 3.188, 3.351], [0.0, 4.912, 3.351], [-2.234, 3.188, 3.351], [-4.468, 6.376, 5.585], [-2.234, 7.841, 5.585], [-8.936, 6.376, 5.585], [-6.702, 7.841, 5.585], [0.0, 6.376, 5.585], [2.234, 7.841, 5.585], [-4.479, 4.92, 7.836], [-2.22, 9.535, 7.829], [-4.466, 11.252, 7.796], [2.231, 3.165, 7.821], [0.019, 4.909, 7.804], [-2.228, 3.222, 7.765], [-0.059, 0.044, 9.938], [-4.475, 6.424, 10.032], [2.221, 7.876, 9.996], [-2.199, 7.789, 10.078], [0.057, 6.298, 10.058], [-6.736, 7.805, 10.072], [-2.069, 3.416, 11.999], [-2.215, 9.717, 12.066], [-4.554, 11.273, 12.14], [2.141, 3.16, 12.257], [-4.418, 4.96, 12.301], [0.128, 5.072, 12.362], [-2.215, 2.297, 14.697], [-5.1, 11.445, 14.74], [-6.353, 7.959, 14.898], [-4.497, 4.755, 14.994], [-2.636, 9.534, 15.048], [-1.535, 5.662, 15.561], [1.739, 6.221, 15.59], [-0.175, 1.021, 15.88], [2.228, 3.872, 16.207], [-3.254, 11.771, 16.358], [0.388, 8.24, 16.415], [-0.644, 3.372, 16.557], [-5.3, 6.353, 16.573], [-4.465, 8.582, 16.631], [-2.096, 7.8, 16.686], [-3.029, 4.053, 16.86], [-4.792, 10.49, 16.84], [-1.186, 10.219, 16.97], [-7.29, 8.028, 17.232], [0.274, 5.582, 17.249], [3.403, 5.753, 17.448], [0.984, 3.46, 17.831], [-3.699, 7.157, 17.953], [-6.41, 5.428, 17.955], [-0.495, 7.428, 17.957], [-2.139, 2.782, 18.06], [-2.022, 5.987, 18.241], [-3.432, 10.237, 18.257], [1.644, 7.29, 18.322], [-0.527, 1.682, 18.341], [-5.779, 9.618, 18.398], [-4.333, 5.286, 18.447], [0.244, 9.207, 18.801], [-5.695, 7.201, 18.898], [-7.956, 6.253, 18.941], [-0.618, 4.045, 18.969], [-2.043, 8.375, 19.008], [1.662, 4.938, 19.101], [-2.709, 4.274, 19.144], [-4.184, 8.635, 19.229], [3.204, 6.447, 19.315], [-0.216, 6.777, 19.801], [-6.182, 4.646, 19.793], [1.275, 2.499, 19.704], [-2.127, 2.534, 20.113], [-3.571, 6.878, 20.097], [-5.029, 11.109, 20.101], [-1.018, 9.227, 20.507], [-7.008, 7.106, 20.511], [0.35, 4.964, 20.568], [1.951, 6.518, 20.921], [-3.982, 4.355, 20.776], [-5.484, 8.656, 20.83], [-0.242, 0.926, 20.838], [-1.754, 5.188, 20.79], [-3.221, 9.454, 20.85], [0.496, 8.384, 21.602], [-5.445, 6.252, 21.549], [1.978, 4.12, 21.559], [-1.751, 7.578, 21.569], [-3.23, 11.841, 21.579], [-0.277, 3.294, 21.561], [-1.802, 1.766, 21.939], [-3.295, 5.988, 21.889], [-4.785, 10.281, 21.893], [0.139, 5.702, 22.388], [-1.321, 9.982, 22.343], [-7.284, 7.862, 22.347], [-2.441, 3.598, 22.629], [-3.928, 7.816, 22.619], [3.52, 5.69, 22.648], [-0.468, 7.501, 23.124], [-6.407, 5.392, 23.114], [1.011, 3.272, 23.116], [-0.514, 1.726, 23.453], [-2.021, 5.979, 23.439], [-3.491, 10.229, 23.428], [1.688, 7.283, 23.461], [-4.275, 5.168, 23.429], [-5.76, 9.429, 23.43], [-2.038, 8.353, 24.126], [-7.99, 6.227, 24.145], [-0.554, 4.109, 24.171], [0.23, 9.165, 24.145], [-5.735, 7.047, 24.134], [1.716, 4.906, 24.162], [3.27, 6.447, 24.477], [-2.71, 4.332, 24.477], [-4.187, 8.572, 24.444], [-0.213, 6.755, 24.952], [-6.157, 4.649, 24.951], [1.289, 2.506, 24.945], [-2.071, 2.545, 25.234], [-3.58, 6.778, 25.216], [-5.045, 11.037, 25.236], [-1.062, 9.197, 25.664], [-7.012, 7.06, 25.674], [0.422, 4.972, 25.699], [1.977, 6.523, 26.013], [-4.002, 4.362, 26.037], [-5.462, 8.643, 26.0], [-0.234, 0.935, 26.028], [-1.757, 5.181, 26.045], [-3.214, 9.443, 25.98], [0.505, 8.367, 26.741], [-5.464, 6.252, 26.776], [1.985, 4.13, 26.739], [-1.767, 7.56, 26.702], [-3.23, 11.792, 26.765], [-0.276, 3.348, 26.759], [-1.782, 1.805, 27.064], [-3.37, 6.035, 27.055], [-4.748, 10.266, 27.074], [0.156, 5.806, 27.489], [-1.355, 9.929, 27.507], [-7.308, 8.021, 27.426], [-2.46, 3.562, 27.887], [-3.92, 7.892, 27.785], [3.488, 5.685, 27.771]]}, "structure_relaxed_in_r2scan": {"lattice_angstrom": [[4.468, 6.376, 0.0], [-8.936, 6.376, 0.0], [-3.688, 0.833, 45.364]], "species": ["B", "B", "B", "Ni", "Ni", "Ni", "Ni", "Ni", "Ni", "Ni", "Ni", "Ni", "Ni", "Ni", "Ni", "B", "B", "B", "B", "B", "Ni", "Ni", "Ni", "Ni", "Ni", "B", "Ni", "Ni", "Ni", "Ni", "Ni", "Ni", "Ni", "Zn", "Zn", "Te", "Zn", "Te", "Te", "Zn", "Te", "Te", "Te", "Te", "Cd", "Cd", "Cd", "Zn", "Te", "Zn", "Te", "Zn", "Te", "Te", "Cd", "Te", "Cd", "Te", "Cd", "Zn", "Te", "Zn", "Te", "Zn", "Te", "Te", "Cd", "Te", "Cd", "Te", "Cd", "Zn", "Te", "Zn", "Te", "Zn", "Te", "Te", "Cd", "Te", "Cd", "Te", "Cd", "Zn", "Te", "Zn", "Te", "Zn", "Te", "Te", "Cd", "Te", "Cd", "Te", "Cd", "Zn", "Zn", "Te", "Te", "Zn", "Te", "Cd", "Cd", "Te", "Cd", "Te", "Te", "Te", "Zn", "Te", "Zn", "Te", "Te", "Zn", "Zn", "Ni", "Ni", "Ni", "Ni", "Ni", "Ni", "Ni", "Ni", "B", "Ni", "Ni", "Ni", "Ni", "B", "B", "B", "B", "B", "Ni", "Ni", "Ni", "Ni", "Ni", "Ni", "Ni", "Ni", "Ni", "Ni", "Ni", "Ni", "B", "B", "B", "Ni", "Ni", "Ni", "Ni", "Ni", "Ni", "B", "B", "B", "Ni", "Ni", "Ni", "Ni", "Ni", "Ni", "Ni", "Ni", "Ni", "Ni", "Ni", "Ni", "B", "B", "B", "Ni", "Ni", "Ni", "Ni", "Ni", "Ni", "B", "B", "B", "Ni", "Ni", "Ni", "Ni", "Ni", "Ni", "Ni", "Ni", "Ni", "Ni", "Ni", "Ni", "B", "B", "B", "Ni", "Ni", "Ni", "Ni", "Ni", "Ni", "B", "B", "B", "Ni", "Ni", "Ni", "Ni", "Ni", "Ni", "Ni", "Ni", "Ni", "Ni", "Ni", "Ni", "B", "B", "B", "Ni", "Ni", "Ni", "Ni", "Ni", "Ni"], "cartesian_positions_angstrom": [[3.194, 6.685, -17.103], [-4.227, 8.862, -17.002], [-2.724, 4.468, -16.998], [1.585, 5.154, -16.788], [-7.986, 6.484, -16.782], [-2.087, 8.659, -16.769], [-0.664, 4.253, -16.749], [-5.728, 7.401, -16.741], [0.24, 9.424, -16.68], [-4.374, 5.497, -16.4], [-2.06, 6.266, -16.309], [-5.825, 9.814, -16.222], [1.63, 7.468, -16.094], [-0.551, 1.9, -16.092], [-3.494, 10.512, -16.127], [-2.214, 2.962, -15.742], [-3.693, 7.306, -15.806], [-6.425, 5.672, -15.78], [-0.487, 7.761, -15.743], [0.923, 3.567, -15.639], [3.448, 5.938, -15.259], [-0.004, 5.922, -15.068], [-7.262, 8.171, -15.06], [-1.243, 10.369, -14.935], [-2.929, 4.528, -14.832], [-4.784, 10.66, -14.649], [-4.408, 8.743, -14.559], [-2.033, 7.781, -14.477], [-5.177, 6.463, -14.42], [-0.7, 3.556, -14.319], [0.612, 8.697, -14.28], [-3.228, 11.957, -14.179], [2.232, 4.034, -14.061], [-0.114, 1.209, -13.667], [1.687, 6.394, -13.576], [-1.537, 5.734, -13.133], [-4.433, 4.626, -12.937], [-2.573, 9.632, -12.939], [-6.266, 8.083, -12.757], [-5.125, 11.626, -12.596], [-2.143, 2.253, -12.35], [-4.451, 5.032, -10.164], [0.134, 5.045, -10.043], [-4.562, 11.322, -9.993], [2.175, 3.166, -10.026], [-2.223, 9.763, -9.913], [-2.137, 3.507, -9.724], [-4.459, 6.4, -7.828], [-2.212, 7.843, -7.868], [-8.988, 6.425, -7.774], [-6.715, 7.804, -7.828], [0.039, 6.328, -7.812], [2.217, 7.878, -7.79], [-4.468, 4.912, -5.585], [-2.234, 9.564, -5.585], [-4.468, 11.288, -5.585], [2.234, 3.188, -5.585], [0.0, 4.912, -5.585], [-2.234, 3.188, -5.585], [-4.468, 6.376, -3.351], [-2.234, 7.841, -3.351], [-8.936, 6.376, -3.351], [-6.702, 7.841, -3.351], [0.0, 6.376, -3.351], [2.234, 7.841, -3.351], [-4.468, 4.912, -1.117], [-2.234, 9.564, -1.117], [-4.468, 11.288, -1.117], [2.234, 3.188, -1.117], [0.0, 4.912, -1.117], [-2.234, 3.188, -1.117], [-4.468, 6.376, 1.117], [-2.234, 7.841, 1.117], [-8.936, 6.376, 1.117], [-6.702, 7.841, 1.117], [0.0, 6.376, 1.117], [2.234, 7.841, 1.117], [-4.468, 4.912, 3.351], [-2.234, 9.564, 3.351], [-4.468, 11.288, 3.351], [2.234, 3.188, 3.351], [0.0, 4.912, 3.351], [-2.234, 3.188, 3.351], [-4.468, 6.376, 5.585], [-2.234, 7.841, 5.585], [-8.936, 6.376, 5.585], [-6.702, 7.841, 5.585], [0.0, 6.376, 5.585], [2.234, 7.841, 5.585], [-4.477, 4.927, 7.832], [-2.221, 9.537, 7.85], [-4.466, 11.263, 7.796], [2.232, 3.164, 7.842], [0.02, 4.915, 7.79], [-2.23, 3.225, 7.782], [-0.066, 0.041, 9.961], [-4.473, 6.428, 10.046], [2.224, 7.894, 10.012], [-2.196, 7.8, 10.086], [0.069, 6.295, 10.058], [-6.734, 7.81, 10.082], [-2.084, 3.445, 12.028], [-2.22, 9.722, 12.101], [-4.544, 11.302, 12.169], [2.16, 3.191, 12.274], [-4.428, 4.979, 12.314], [0.126, 5.083, 12.346], [-2.234, 2.322, 14.724], [-5.079, 11.427, 14.794], [-6.356, 7.962, 14.909], [-4.537, 4.738, 15.009], [-2.615, 9.52, 15.055], [-1.567, 5.666, 15.594], [1.729, 6.22, 15.619], [-0.158, 1.028, 15.884], [2.248, 3.858, 16.253], [-3.26, 11.773, 16.414], [0.346, 8.209, 16.399], [-0.64, 3.362, 16.576], [-5.291, 6.357, 16.587], [-4.465, 8.59, 16.655], [-2.104, 7.815, 16.723], [-3.038, 4.001, 16.832], [-4.777, 10.49, 16.905], [-1.194, 10.224, 16.996], [-7.27, 7.997, 17.263], [0.253, 5.571, 17.265], [3.396, 5.763, 17.441], [0.986, 3.418, 17.863], [-3.702, 7.14, 17.947], [-6.406, 5.434, 17.966], [-0.487, 7.434, 17.974], [-2.118, 2.783, 18.059], [-2.014, 5.975, 18.259], [-3.42, 10.218, 18.303], [1.644, 7.298, 18.302], [-0.518, 1.67, 18.338], [-5.788, 9.6, 18.43], [-4.317, 5.268, 18.441], [0.239, 9.198, 18.831], [-5.698, 7.17, 18.931], [-7.966, 6.238, 18.96], [-0.609, 4.038, 18.981], [-2.038, 8.351, 19.047], [1.656, 4.942, 19.083], [-2.706, 4.258, 19.148], [-4.191, 8.615, 19.235], [3.196, 6.458, 19.318], [-0.214, 6.78, 19.818], [-6.179, 4.675, 19.809], [1.263, 2.507, 19.738], [-2.125, 2.518, 20.102], [-3.577, 6.863, 20.094], [-5.036, 11.115, 20.094], [-1.024, 9.246, 20.515], [-7.016, 7.11, 20.521], [0.362, 4.964, 20.569], [1.944, 6.529, 20.903], [-3.989, 4.383, 20.774], [-5.483, 8.67, 20.829], [-0.25, 0.941, 20.836], [-1.76, 5.201, 20.779], [-3.224, 9.477, 20.838], [0.491, 8.398, 21.6], [-5.45, 6.271, 21.566], [1.973, 4.129, 21.563], [-1.759, 7.58, 21.568], [-3.237, 11.852, 21.582], [-0.29, 3.306, 21.574], [-1.804, 1.766, 21.945], [-3.29, 5.993, 21.898], [-4.79, 10.291, 21.893], [0.135, 5.702, 22.388], [-1.326, 9.98, 22.349], [-7.29, 7.873, 22.351], [-2.449, 3.613, 22.606], [-3.926, 7.841, 22.593], [3.513, 5.705, 22.626], [-0.47, 7.502, 23.116], [-6.411, 5.386, 23.111], [1.01, 3.281, 23.113], [-0.513, 1.721, 23.448], [-2.016, 5.977, 23.43], [-3.492, 10.227, 23.419], [1.685, 7.28, 23.448], [-4.276, 5.164, 23.422], [-5.759, 9.422, 23.416], [-2.038, 8.347, 24.124], [-7.989, 6.222, 24.13], [-0.556, 4.104, 24.156], [0.23, 9.161, 24.126], [-5.727, 7.044, 24.115], [1.716, 4.904, 24.154], [3.263, 6.441, 24.457], [-2.714, 4.334, 24.459], [-4.181, 8.574, 24.429], [-0.222, 6.768, 24.951], [-6.162, 4.654, 24.949], [1.287, 2.527, 24.945], [-2.077, 2.553, 25.211], [-3.583, 6.778, 25.197], [-5.048, 11.037, 25.207], [-1.058, 9.191, 25.64], [-7.006, 7.066, 25.639], [0.414, 4.979, 25.675], [1.97, 6.533, 25.985], [-4.013, 4.373, 26.003], [-5.47, 8.65, 25.968], [-0.237, 0.955, 25.986], [-1.762, 5.184, 26.018], [-3.215, 9.453, 25.963], [0.498, 8.379, 26.728], [-5.471, 6.264, 26.751], [1.981, 4.144, 26.719], [-1.773, 7.563, 26.705], [-3.237, 11.818, 26.736], [-0.275, 3.357, 26.734], [-1.795, 1.805, 27.034], [-3.36, 6.033, 27.036], [-4.749, 10.282, 27.04], [0.154, 5.802, 27.476], [-1.35, 9.914, 27.493], [-7.307, 8.005, 27.408], [-2.47, 3.568, 27.835], [-3.926, 7.897, 27.745], [3.483, 5.71, 27.722]]}}], "notes_on_the_results": {"notes": ["at electron barriers under 0.16 eV the Fermi level is inside r²SCAN's own conduction band, whose electrons may hold the barrier up", "the search could add or remove atoms at the chemical potentials given, as if from a reservoir, and the interface energy includes what that gained; had the two crystals been their only source, with pure elements left over or the alloy's proportions shifted, the same cells would give 1.56 J/m², or less if those elements reacted in turn"]}, "run_times": ["structure search with the learned potential PET-MAD, 3 runs (141 to 226 atoms): 1,211 to 1,500 s each on 16 vCPUs (AMD EPYC).", "r²SCAN relaxation in our DFT code, 2 runs (141 to 202 atoms): 202 to 495 s each on 16 vCPUs (Intel Xeon).", "r²SCAN single point in our DFT code (141 atoms): 2,040 s on 16 vCPUs (Intel Xeon).", "r²SCAN single point in our DFT code, 2 runs (202 to 226 atoms): 247 to 379 s each on 60 vCPUs (AMD EPYC).", "r²SCAN relaxation in our DFT code (226 atoms): 193 s on 60 vCPUs (AMD EPYC)."]}